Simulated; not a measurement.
{"formula": "PtTeIBr", "space_group": "P2_1/m", "property": "effective masses", "method": {"name": "r²SCAN+rVV10 without spin–orbit coupling or phonons, as the bare bands' conductivity masses, averaged over each edge's carriers at 300 K", "program": "The DFT code and BoltzTraP2 26.3.1", "known_error": "In our tests against HSE06 with spin–orbit coupling, r²SCAN's mean masses were 8% off for the electrons of 12 semiconductors and 13% off for the holes of nine, which were mostly too light."}, "notes": ["The layers lie in the ab plane.", "A carrier's mass is the harmonic mean over directions.", "The distance to the next band is the least at one k-point, among the states within 0.1 eV of the edge.", "Spin–orbit coupling on its heavy atoms can change the masses markedly.", "Coordinates of k are in the reciprocal axes of the conventional cell."], "caution": "The crystal's structure or ground state is in some doubt; see the notes after the results.", "structure": {"cell": {"a": 6.944, "b": 3.988, "c": 8.504, "beta": 109.1}, "sites": [["Pt", "2e", 0.2479, 0.25, 0.0119], ["Te", "2e", 0.9825, 0.25, 0.1686], ["I", "2e", 0.482, 0.25, 0.805], ["Br", "2e", 0.7964, 0.25, 0.5685]], "relaxed_in": "r²SCAN+rVV10", "starting_structure": "a calculated one, made by putting other elements into a structure from the Materials Project or the Crystallography Open Database and relaxing it with the learned potential PET-OMat"}, "values": {"electron_mass_mₑ": 0.37, "electron_masses_by_direction_mₑ": {"at 17° from a": 0.28, "along b": 0.35, "at 17° from the normal to the ab plane": 0.6}, "electron_mass_within_layers_mₑ": 0.32, "electron_density_of_states_mass_mₑ": 0.75, "effective_density_of_conduction_states_at_300_K_per_cm3": 1.6e+19, "conduction_bottom_at": "near k = (0, 0.43, 0)", "distance_to_the_next_conduction_band_eV": 0.0, "hole_mass_mₑ": 0.52, "hole_masses_by_direction_mₑ": {"along b": 0.37, "along [101]": 0.4, "at 13° from [10−1]": 1.6}, "hole_mass_within_layers_mₑ": 0.54, "hole_density_of_states_mass_mₑ": 0.61, "effective_density_of_valence_states_at_300_K_per_cm3": 1.2e+19, "valence_top_at": "Γ", "distance_to_the_next_valence_band_eV": 0.49}, "ground_state": {"method": "r²SCAN+rVV10", "program": "dft", "energy_above_hull_meV_per_atom": 3, "magnetic_order": "none"}, "notes_on_the_results": {"notes": ["The remaining notes are on the crystal's structure and ground state.", "The crystal's relaxation began in space group P-1 with 8 atoms in the primitive cell, and ended within 0.03 Å of the higher symmetry of space group P2_1/m.", "In r²SCAN+rVV10, a gap as narrow as this crystal's is often half the real one, or less."]}, "run_times": {"this_property": ["r²SCAN+rVV10 single point with band energies, 5 runs (8 atoms, 96 k-points): from 15 s (bands at 122 k-points) to 22 s (bands at 320 k-points) on 16 vCPUs (Intel Xeon), summing to 91 s.", "BoltzTraP2, band interpolation and Boltzmann transport (8 atoms, 4 bands, 626 irreducible k-points): 10 s on 4 vCPUs (AMD EPYC).", "Together these used 25 vCPU-minutes."]}}